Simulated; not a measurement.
{"formula": "C26H30Co2N16O6", "space_group": "P-1", "property": "effective masses", "method": {"name": "r²SCAN+rVV10 without spin–orbit coupling or phonons, as the bare bands' conductivity masses, averaged over each edge's carriers at 300 K", "program": "The DFT code and BoltzTraP2 26.3.1"}, "notes": ["A carrier's mass is the harmonic mean over directions.", "The distance to the next band is the least at one k-point, among the states within 0.1 eV of the edge.", "A density-of-states mass is that of one band with both spins which would hold as many carriers.", "The moments are held in their order, which a real crystal may have lost at 300 K. Another order, even of nearly the same energy, can halve or double a heavy mass.", "Values are capped at 50 mₑ. A heavier mass is only rough, and the interpolation's noise can make it far too light.", "Coordinates of k are in the reciprocal axes of the conventional cell.", "The remaining notes are on the crystal's structure and ground state.", "r²SCAN makes azides too stable beside N₂. So an azide can seem stable though the real one would release energy by giving off N₂.", "Without a U, the gap in r²SCAN+rVV10 of a compound with moments on an open d shell can be several times too narrow.", "r²SCAN+rVV10 can choose the wrong magnetic order, or give one to a crystal that really has none."], "caution": "Some of these results are doubtful; see the notes after them.", "structure": {"cell": {"a": 6.299, "b": 11.83, "c": 11.893, "alpha": 113.8, "beta": 92.69, "gamma": 106.19}, "sites": [["Co", "1a", 0, 0, 0], ["Co", "1d", 0.5, 0, 0], ["C", "2i", 0.007, 0.2378, 0.4498], ["C", "2i", 0.1819, 0.9971, 0.611], ["C", "2i", 0.2321, 0.8332, 0.42], ["C", "2i", 0.2211, 0.3079, 0.8228], ["C", "2i", 0.2774, 0.4055, 0.7839], ["C", "2i", 0.3347, 0.1774, 0.9238], ["C", "2i", 0.3406, 0.5382, 0.1356], ["C", "2i", 0.3634, 0.5405, 0.4395], ["C", "2i", 0.3884, 0.6371, 0.098], ["C", "2i", 0.3849, 0.5817, 0.5678], ["C", "2i", 0.39, 0.2852, 0.8824], ["C", "2i", 0.4526, 0.4102, 0.2315], ["C", "2i", 0.4788, 0.4585, 0.3709], ["O", "2i", 0.1353, 0.1383, 0.9382], ["O", "2i", 0.2075, 0.7216, 0.3406], ["O", "2i", 0.4946, 0.1383, 0.9394], ["N", "2i", 0.0907, 0.6568, 0.83], ["N", "2i", 0.1332, 0.8627, 0.5203], ["N", "2i", 0.1333, 0.7674, 0.8575], ["N", "2i", 0.1797, 0.881, 0.8839], ["N", "2i", 0.3045, 0.0781, 0.1305], ["N", "2i", 0.3311, 0.0758, 0.2303], ["N", "2i", 0.362, 0.0758, 0.3264], ["N", "2i", 0.506, 0.5187, 0.1934], ["H", "2i", -0.0055, 0.332, 0.5116], ["H", "2i", 0.0502, 0.7849, 0.6474], ["H", "2i", 0.0257, 0.0139, 0.6372], ["H", "2i", 0.0467, 0.2498, 0.8067], ["H", "2i", 0.1823, 0.2411, 0.4603], ["H", "2i", 0.1541, 0.427, 0.7365], ["H", "2i", 0.1726, 0.4735, 0.1238], ["H", "2i", 0.2598, 0.5741, 0.3932], ["H", "2i", 0.2946, 0.017, 0.6943], ["H", "2i", 0.2548, 0.6546, 0.0536], ["H", "2i", 0.2809, 0.349, 0.1852], ["H", "2i", 0.2618, 0.0626, 0.5705], ["H", "2i", 0.3371, 0.9202, 0.4121], ["H", "2i", 0.2951, 0.6456, 0.621], ["H", "2i", 0.4345, 0.6452, 0.8055]], "relaxed_in": "r²SCAN+rVV10", "starting_structure": "a measured one from the Crystallography Open Database"}, "values": {"electron_mass_mₑ": 15, "electron_masses_by_direction_mₑ": {"at 14° from b": 6.5, "at 2° from a": 29, "normal to the ab plane": "over 50"}, "electron_mass_within_layers_mₑ": 14, "electron_density_of_states_mass_mₑ": 11, "effective_density_of_conduction_states_at_300_K_per_cm3": 8.8e+20, "conduction_bottom_at": "near k = (0.34, −0.67, 0.45)", "distance_to_the_next_conduction_band_of_its_spin_eV": 0.15, "distance_to_the_conduction_bottom_of_the_other_spin_eV": 0.0, "hole_mass_mₑ": 19, "hole_masses_by_direction_mₑ": {"along a": 6.4, "at 16° from b": "over 50", "normal to the ab plane": "over 50"}, "hole_mass_within_layers_mₑ": 13, "hole_density_of_states_mass_mₑ": 7.0, "effective_density_of_valence_states_at_300_K_per_cm3": 4.6e+20, "valence_top_at": "zone-boundary point k = (0, 0.5, −0.5)", "distance_to_the_next_valence_band_of_its_spin_eV": 0.05, "distance_to_the_valence_top_of_the_other_spin_eV": 0.25}, "ground_state": {"method": "r²SCAN+rVV10", "program": "dft", "energy_above_hull_meV_per_atom": 272, "magnetic_order": "ferromagnetic", "kind_of_order_is_decided_in_this_method": false}, "notes_on_the_results": {"notes": ["The conduction band comes within 0.02 eV of its bottom at the zone-boundary point k = (0, 0.5, −0.5) too.", "Electrons, whose edge lies at a point near k = (0.34, −0.67, 0.45): 6.54 mₑ at 14° from b, 28.8 at 2° from a and 100 normal to the ab plane, with a harmonic mean of 15.2. Within the layers the mass runs from 8.99 mₑ at 5° from [01−1] to 28.9 at 3° from a, with a harmonic mean of 13.7. Their band comes within 0.02 eV of that edge at the zone-boundary point k = (0, 0.5, −0.5), where the gap counts as direct. Their density-of-states mass, that of one band with both spins which would hold as many carriers as all their valleys do, is 10.7 mₑ. At the edge's own wavevector, the next band of its spin lies 0.26 eV higher. Among the states within 0.1 eV of the edge, that vertical distance falls to about 0.15 eV. The other spin's edge lies at about the same level.", "Holes, whose edge lies at the zone-boundary point k = (0, 0.5, −0.5): 6.44 mₑ along a, 770 at 16° from b and 18000 normal to the ab plane, with a harmonic mean of 19.2. Within the layers the mass runs from 6.44 mₑ along a to 1100 at 8° from [01−1], with a harmonic mean of 12.8, or 11.4 with the heavier counted as 50. Their density-of-states mass, that of one band with both spins which would hold as many carriers as all their valleys do, is 7.00 mₑ. At the edge's own wavevector, the next band of its spin lies 0.05 eV lower. Among the states within 0.1 eV of the edge, that vertical distance is no smaller. The other spin's edge lies about 0.25 eV lower.", "HSE06 puts a band edge in another valley, so the masses may differ from these.", "HSE06 puts the valence top in the other spin, so the holes' masses may differ from these.", "The gap of these bands, 0.88 eV, is well under HSE06's, 2.08, but HSE06 can overstate the gaps of such compounds, so either may be the nearer.", "The remaining notes are on the crystal's structure and ground state.", "Its volume ends 7% smaller than in the measured structure from which it began. The calculation leaves out thermal and zero-point expansion.", "The magnetic order is undecided, since the lowest states are too close to rank with confidence."], "on_the_method": {"known_error": "We have no test on magnets or on bands as narrow as its electrons' and holes', whose masses depend strongly on the functional, and whose real carriers often hop as small polarons."}}, "run_times": {"this_property": ["r²SCAN+rVV10 single point with band energies, 5 runs (80 atoms, 60 k-points, spin-polarised): from 73 s (bands at 1 k-point) to 4.1 min (bands at 320 k-points) on 16 vCPUs (AMD EPYC), summing to 14 min.", "BoltzTraP2, band interpolation and Boltzmann transport (80 atoms, 10 bands, 252 irreducible k-points): 3 s on 4 vCPUs (Intel Xeon).", "Together these used 3.7 vCPU-hours."]}}